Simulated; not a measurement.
{"formula": "SnS", "space_group": "P4/m", "property": "band gap", "method": {"name": "HSE06, without phonons or spin–orbit coupling, but for the values that name the coupling", "program": "dft", "known_error": "In our tests on 150 semiconductors to which it gave 1 to 4 eV, HSE06 missed the measured gap by 0.3 eV on average, and was up to about 1 eV too narrow in ionic ones."}, "notes": ["The change that spin–orbit coupling makes to the gap is from HSE06 made self-consistent with it."], "values": {"band_gap_eV": 1.19, "gap_type": "indirect", "valence_top_at": "Γ", "conduction_bottom_at": "Z", "least_direct_gap_eV": 1.34, "least_direct_gap_at": "Z", "band_gap_with_spin_orbit_eV": 1.19, "least_direct_gap_with_spin_orbit_eV": 1.33}, "measured": ["Measured on SnS (phase not stated): band gap 1.1 eV (indirect, bulk).", "Measured on SnS (orthorhombic, Pnma): band gap 1.08 eV.", "Measured on SnS (orthorhombic (GeS-type, Pnma)): band gap 1.16 eV (single crystal, 20 K, x-polarised optical absorption).", "Measured on SnS (Pnma): smallest direct gap 1.23 eV (20 K, photoreflectance).", "Measured on SnS (alpha-SnS, orthorhombic Pnma): smallest direct gap 1.3 eV (single crystal, 300 K, spectroscopic ellipsometry).", "Measured on SnS (orthorhombic, Pnma): smallest direct gap 1.3 eV (bulk)."], "structure": {"cell": {"a": 11.169, "c": 3.761}, "sites": [["Sn", "4j", 0.0726, 0.288, 0], ["Sn", "4k", 0.306, 0.59, 0.5], ["S", "4j", 0.176, 0.5045, 0], ["S", "4k", 0.1937, 0.7977, 0.5]], "relaxed_in": "r²SCAN+rVV10", "starting_structure": "a calculated one from the Alexandria database"}, "ground_state": {"method": "r²SCAN+rVV10", "program": "dft", "energy_above_hull_meV_per_atom": 124, "band_gap_eV": 0.83, "band_gap_with_spin_orbit_eV": 0.82, "magnetic_order": "none"}, "notes_on_the_results": {"notes": ["The remaining notes are on the crystal's structure and ground state.", "The crystal lies 124 meV per atom above another structure of this formula, a measured one (COD 8104281) in space group Pnma."]}, "run_times": {"this_property": ["HSE06 single point with band energies, 2 runs (16 atoms): 25 s (32 k-points, bands at 1 k-point) and 31 s (12 k-points, bands at 3 k-points) on 16 vCPUs (Intel Xeon).", "HSE06+SOC single point with band energies (16 atoms, 12 k-points, bands at 3 k-points): 2.0 min on 32 vCPUs (Intel Xeon).", "Together these used 79 vCPU-minutes."]}}